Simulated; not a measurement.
{"formula": "KAuPSeS2", "space_group": "C2/m", "property": "refractive index and optical absorption", "method": {"name": "r²SCAN+rVV10 by independent particles, moved to HSE06's gap, without excitons, local fields, phonons or spin–orbit coupling", "program": "dft", "known_error": "In our tests on 54 crystals with direct gaps over 1.2 eV, it missed the refractive index measured below the gap by 3% on average, while Abbe numbers were about a quarter too high, and absorption near the edge was often only half the measured."}, "notes": ["If p, d or f levels of Au form a band edge, spin–orbit coupling mixes them, which can shrink the spread between polarisations.", "The onsets share the error of HSE06's gap. In our tests on 150 semiconductors to which it gave 1 to 4 eV, HSE06 missed the measured gap by 0.3 eV on average, and was up to about 1 eV too narrow in ionic ones.", "Coordinates of k are in the reciprocal axes of the conventional cell.", "The remaining notes are on the crystal's structure and ground state.", "The gap in r²SCAN+rVV10 is typically 20 to 30% too narrow, by our tests."], "caution": "Some of these results are doubtful; see the notes after them.", "structure": {"cell": {"a": 12.072, "b": 6.875, "c": 7.892, "beta": 115.69}, "sites": [["K", "4i", 0.2041, 0, 0.7219], ["Au", "4g", 0, 0.2449, 0], ["P", "4i", 0.4735, 0, 0.3445], ["Se", "4i", 0.2778, 0, 0.1893], ["S", "8j", 0.0619, 0.2513, 0.3204]], "relaxed_in": "r²SCAN+rVV10", "starting_structure": "a calculated one from the Open Quantum Materials Database"}, "values": {"refractive_index_at_long_wavelengths": 2.41, "electronic_permittivity": 5.82, "refractive_index_at_589_nm": 2.6, "refractive_index_at_589_nm_by_polarisation": {"at 23° from c": 2.54, "along b": 2.63, "at 48° from a": 2.64}, "birefringence_at_long_wavelengths": 0.086, "birefringence_at_589_nm": 0.096, "abbe_number": null, "onset_of_direct_absorption_at_1_per_μm_eV": 2.33, "onset_above_band_gap_eV": 0.13, "onset_of_direct_absorption_at_10_per_μm_eV": 3.26, "direct_absorption_at_589_nm_per_μm": 0, "efficiency_of_an_ideal_solar_cell_0.5_μm_thick_by_direct_absorption_percent": 14.2}, "ground_state": {"method": "r²SCAN+rVV10", "program": "dft", "energy_above_hull_meV_per_atom": 2, "magnetic_order": "none"}, "notes_on_the_results": {"notes": ["Every transition is moved up by 0.56 eV, which makes the least direct gap 2.25 eV, as in HSE06. The band gap in HSE06 is 2.21 eV, and without phonons nothing is absorbed between the two.", "The transition across r²SCAN+rVV10's least direct gap, at the zone-boundary point k = (1, 0, −0.5), is allowed: its Kane energy 2|p|²/m is 1.50 eV, as a mean over polarisations.", "Some polarisation reaches 1 per μm at 2.26 eV, and at 2.95 eV all of them do, a spread of 0.69 eV. The first polarisation lies along b and the last at 42° from a, 90° apart.", "Up to 9 eV, the mean ε₂, smoothed by 0.1 eV, has peaks of 7.0 at 5.7 eV and 7.1 at 6.4 eV.", "The mean index rises by 0.1617 from 656 to 486 nm, for an Abbe number of 9.9, which doesn't count, since the crystal absorbs at or near those wavelengths.", "Sunlight (AM1.5G) offers 10.5 mA/cm² above the band gap of 2.21 eV, of which a film 500 nm thick on a mirror, with no reflection at its front, absorbs 8.1. With only the radiative loss of a perfect absorber with that gap, a film's efficiency would be 14.2%.", "Spin–orbit coupling, which is left out, narrows the least direct gap by 0.09 eV, and may move the onsets by as much."]}, "run_times": {"this_property": ["HSE06 single point with band energies (12 atoms, 30 k-points, bands at 5 k-points): 13 s on 16 vCPUs (AMD EPYC).", "r²SCAN+rVV10 single point with independent-particle optics (12 atoms, 60 k-points, 116 bands, k·p interpolation between the k-points): 2.3 min on 4 vCPUs (Intel Xeon).", "r²SCAN+rVV10 single point with independent-particle optics (12 atoms, 60 k-points, 1 k-point for the optics, 22 empty bands): 55 s on 4 vCPUs (Intel Xeon).", "Together these used 16 vCPU-minutes."]}}